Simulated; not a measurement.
{"formula": "ScAlN2", "space_group": "Pmc2_1", "property": "phonon-limited carrier mobility", "of": {"carriers": "electrons"}, "method": {"name": "Iterated Boltzmann equation with all phonons and electron–phonon matrix elements in PBEsol at the structure given, dipoles and quadrupoles included, on bands that our own script fitted to HSE06's, without spin–orbit coupling", "program": "ABINIT 10.8.3, and our DFT code for HSE06's bands", "known_error": "It leaves out defects, dopants and two-phonon scattering, and in our tests on ten mobilities it gave 0.7 to 3.2 times the measured value, and typically 1.7 times. Those tests didn't give the force constants the widened gap's screening."}, "notes": ["The mobility is the ordered model's. Order can split the bands' edges, and scattering by disorder is left out, so the disordered alloy's may be several times lower.", "The conductivity mass is the harmonic mean over three axes.", "The permittivities are PBEsol's, with its gap widened by 1.33 eV, as much as HSE06 widens it between PBEsol's edges. 1/ε∞ − 1/ε₀, together with the polar phonons' energy, sets how strongly those of long wavelength scatter. The polar phonons that scatter most may lie below the highest. At shorter wavelengths the scattering keeps more of PBEsol's own screening.", "Values without an axis are means over directions.", "The remaining notes are on the crystal's structure and ground state.", "The gap in r²SCAN is typically 20 to 30% too narrow, by our tests."], "caution": "Some of these results are doubtful; see the notes after them.", "structure": {"cell": {"a": 3.323, "b": 5.904, "c": 4.952}, "sites": [["Sc", "2a", 0, 0.1755, 0], ["Al", "2b", 0.5, 0.3403, 0.4814], ["N", "2a", 0, 0.1831, 0.5643], ["N", "2b", 0.5, 0.3594, 0.1015]], "relaxed_in": "r²SCAN", "starting_structure": "an ordered model of a disordered alloy, made by putting other elements into a structure from the Materials Project or the Crystallography Open Database and relaxing it with the learned potential PET-OMat"}, "values": {"drift_mobility_300K_cm2_per_V_s": 77, "drift_mobility_by_axis_300K_cm2_per_V_s": {"a": 110, "b": 82, "c": 45}, "weighted_mobility_300K_cm2_per_V_s": 58, "diffusion_coefficient_300K_cm2_per_s": 2.0, "momentum_relaxation_time_300K_fs": 35, "acoustic_branches_share_of_resistance_to_nearest_5_percent": null, "conductivity_mass_300K_in_electron_masses": 0.8, "conductivity_mass_by_axis_300K_in_electron_masses": {"a": 0.69, "b": 0.91, "c": 0.85}, "density_of_states_mass_of_all_valleys_300K_in_electron_masses": 0.82, "effective_density_of_states_300K_1e19_per_cm3": 1.9, "modelled_seebeck_coefficient_at_1e18_per_cm3_300K_microvolt_per_K": -460, "modelled_highest_power_factor_300K_microwatt_per_cm_K2": null, "electronic_permittivity": 5.1, "static_permittivity": 11.8, "highest_phonon_energy_meV": 107}, "ground_state": {"method": "r²SCAN", "program": "our DFT code", "energy_above_hull_meV_per_atom": 197, "magnetic_order": "none"}, "notes_on_the_results": {"notes": ["Along at least one direction, the mobility isn't converged.", "The power factor isn't converged with the carriers' mesh of wavevectors.", "Of the electrons, 33% lie in one valley at Γ and 67% in one valley at the zone-boundary point k = (0.5, 0.5, 0) in the cell's reciprocal vectors (45 meV further from the gap). HSE06 can misplace one valley against another by 0.1 eV, which could change the mobility severalfold.", "The acoustic phonons (the three lowest branches) cause about 45% of the resistance, as found by a run with them alone, though its mesh may be too coarse for that to hold.", "The long-range part of PBEsol's force constants is given the same widened gap's screening, by our own script. That is approximate, since its reach in wavevector (0.25 Å⁻¹) is our own choice. It stiffens the polar phonons further from Γ than their fields are strengthened, which can leave the mobility a little too high.", "The Seebeck coefficient and the power factor are from a model with these carriers alone, in which the conductivity is a power of the energy, fitted to the Boltzmann equation's solution. The power factor is the highest within the doping that the model covers, at about 5 × 10¹⁹ per cm³. The model leaves out scattering by dopants, screening by their carriers, and phonon drag. It also takes all the valleys as one band. Where some lie a little further from the gap, as here, that can leave the power factor too low, by as much as half. In our tests on 19 samples of seven crystals, within the doping that it covers, the model gave 0.3 to 1.4 times the measured Seebeck coefficients, and typically 0.8 times. It gave 1.2 to 6 times four measured power factors. Whether a crystal with so wide a gap can be doped that far isn't calculated. With a third as many wavevectors the power factor is 61% higher, so it isn't converged and is probably too high.", "With PBEsol's own bands (conductivity mass 1.7 mₑ) and electronic permittivity (5.9), the mobility would be about 0.21 times as high. With a third as many wavevectors for the carriers, the mobility is 14% higher, so a finer mesh would probably lower it further. That is for the mean. The coarser mesh gives 110 along a, 94 along b and 59 along c, so the mobility isn't converged in at least one direction. That coarser mesh, or one like it, gave the acoustic phonons' share and the values on PBEsol's own bands, which may be far off, so the share isn't among the values.", "A first run, on a mesh of 32×18×24 wavevectors for the carriers, wasn't converged, so the numbers here are from a second, on 46×24×34. The second run's two meshes differ by a factor of over 1.5 in the power factor, which therefore isn't among the values.", "The power factor comes out at 12 μW/(cm K²).", "The remaining notes are on the crystal's structure and ground state.", "Another structure of this formula, one from the Materials Project in space group Pna2_1, lies 20 meV per atom below the crystal."]}, "run_times": {"this_property": ["ABINIT, PBEsol search for band valleys with its ground state (8 atoms): 5.9 min on 32 vCPUs (AMD EPYC).", "ABINIT, PBEsol DFPT electron–phonon coupling with its ground state and iterative Boltzmann mobilities, 3 runs (8 atoms, 60-point q-mesh): from 1.8 h (k-meshes up to 32×18×24 near the band edge) to 4.5 h (k-meshes up to 46×24×34 near the band edge) on 60 vCPUs, summing to 11 h.", "Of the others, which are whole calculations too, this record uses only the comparison on PBEsol's own bands, and the choice of mesh."]}}